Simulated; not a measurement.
{"formula": "Ag2CoGaF7", "space_group": "Imma", "property": "altermagnetism and spin splitting", "method": {"name": "r²SCAN+U (U = 2.3 eV on Co)", "program": "dft", "known_error": "Its classing of a given order agreed with a second analysis for all 137 antiferromagnets in our tests, and r²SCAN overstated the largest splitting by 40% in the one metal that we set against photoemission (Yang et al., arXiv:2405.12575)."}, "notes": ["A mean splitting is over a k-mesh with points where symmetry allows no splitting, which in our tests made it typically 5% too low, and can hide most of a small one.", "The search can miss an order that alternates from cell to cell, which would be no altermagnet. In our tests on 166 altermagnets that such a search had put below all other sorts of order, a missed one cut that lead by over 25% in a quarter of them, and lay below the altermagnet in two.", "The remaining notes are on the crystal's structure and ground state.", "In our tests on five chlorides and bromides, the gap in r²SCAN with a U was up to 1.5 eV too narrow. We have tested no fluoride, whose gap may be several eV too narrow.", "r²SCAN+U can choose the wrong magnetic order, or give one to a crystal that really has none."], "values": {"is_altermagnet": true, "largest_spin_moment_within_a_sphere_μB": 2.63, "wave_type": "d", "mean_splitting_in_the_top_1_eV_of_filled_states_eV": 0.014, "mean_splitting_in_the_bottom_1_eV_of_empty_states_eV": 0.004, "largest_splitting_in_those_filled_states_eV": 0.144, "is_clearly_below_other_sorts_of_order": false, "best_other_order_less_best_altermagnet_meV_per_magnetic_atom": 0.3}, "structure": {"cell": {"a": 7.28, "b": 10.348, "c": 7.698}, "sites": [["Ag", "4a", 0, 0, 0], ["Ag", "4c", 0.25, 0.25, 0.25], ["Co", "4d", 0.25, 0.25, 0.75], ["Ga", "4b", 0, 0, 0.5], ["F", "4e", 0, 0.25, 0.8606], ["F", "8h", 0, 0.0897, 0.2826], ["F", "16j", 0.1884, 0.113, 0.5697]], "relaxed_in": "r²SCAN+U (U = 2.3 eV on Co)", "starting_structure": "a calculated one from the Materials Cloud three-dimensional crystals database, as copied in the data set Massive Atomic Diversity"}, "ground_state": {"method": "r²SCAN+U", "program": "dft", "energy_above_hull_meV_per_atom": 8, "magnetic_order": "antiferromagnetic"}, "notes_on_the_results": {"notes": ["In the calculated order, spins are opposed in all of the Co–Co pairs at 3.64 Å. The real crystal's pattern can be another.", "It is an altermagnet, of d-wave type. No translation or inversion takes one spin's atoms to the other's, but a twofold rotation does. So the two spins' bands are split, with a sign that changes across two surfaces through Γ. Of the orders that were searched, the best that isn't an altermagnet lies within 0.5 meV per Co of it, which is too close to rank. That compares the best order of each sort on the structure and k-points of the search's rougher runs, and so leaves out what each gains by relaxing. Some planes of its magnetic atoms lie 6.2 Å apart, and with the spins reversed in every other period across those it would be no altermagnet. With no atom moved, that order lies within 0.5 meV per Co of it, which is too close to rank. The energy that is given for the best other order counts that one too.", "The splittings leave out spin–orbit coupling, and are between each band and the same band of the other spin at its k-point. The largest splitting found in the top 1 eV of the filled states is 0.14 eV, between −0.17 and −0.02 eV from the valence top, at the zone-boundary point k = (0.5, 0, 0.5). Bands are paired in order of energy, which understates a splitting where they cross. Here k is in the reciprocal axes of the conventional cell."]}, "run_times": {"this_property": ["r²SCAN+U single point, 2 runs (spin-polarised): 18 s (22 atoms, 48 k-points) and 38 s (44 atoms, 24 k-points) on 16 vCPUs (AMD EPYC)."]}}